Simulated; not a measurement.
{"formula": "NaOsO2F2", "space_group": "P2_1/c", "property": "refractive index and optical absorption", "method": {"name": "r²SCAN by independent particles, moved to HSE06's gap, without excitons, local fields, phonons or spin–orbit coupling", "program": "dft", "known_error": "We have no test on magnets, and in our tests on 54 other crystals with direct gaps over 1.2 eV, it missed the refractive index measured below the gap by 3% on average."}, "notes": ["Spin–orbit coupling, which is left out, may change the gap and this spectrum.", "The onsets share the error of HSE06's gap. In our one test on a magnet of a 4d or 5d metal HSE06's gap was about 2 eV wider than the measured one, and in 44 magnetic insulators of 3d metals it missed by 0.7 eV on average.", "Coordinates of k are in the reciprocal axes of the conventional cell.", "The remaining notes are on the crystal's structure and ground state.", "With spin–orbit coupling a gap in r²SCAN is usually too narrow, so it needn't be nearer the real one than the gap without.", "The magnetic orders were compared without spin–orbit coupling, which is strong on Os, and can change which is lowest.", "r²SCAN can choose the wrong magnetic order, or give one to a crystal that really has none."], "caution": "Some of these results are doubtful; see the notes after them.", "values": {"refractive_index_at_long_wavelengths": 2.59, "electronic_permittivity": 6.72, "refractive_index_at_589_nm": 3.68, "refractive_index_at_589_nm_by_polarisation": {"perpendicular to the bc plane": 2.44, "along b": 3.43, "along c": 4.79}, "birefringence_at_long_wavelengths": 0.967, "birefringence_at_589_nm": 2.344, "abbe_number": null, "onset_of_direct_absorption_at_1_per_μm_eV": 2.12, "onset_above_band_gap_eV": 0.12, "onset_of_direct_absorption_at_10_per_μm_eV": 2.23, "direct_absorption_at_589_nm_per_μm": 0, "efficiency_of_an_ideal_solar_cell_0.5_μm_thick_by_direct_absorption_percent": 18.7}, "structure": {"cell": {"a": 7.923, "b": 5.312, "c": 7.27, "beta": 100.98}, "sites": [["Na", "4e", 0.1393, 0.2092, 0.3895], ["Os", "4e", 0.3475, 0.7351, 0.2082], ["O", "4e", 0.3299, 0.6498, 0.9506], ["O", "4e", 0.4614, 0.0604, 0.7989], ["F", "4e", 0.1263, 0.543, 0.189], ["F", "4e", 0.1932, 0.0243, 0.1223]], "relaxed_in": "r²SCAN", "starting_structure": "a guess, made by putting other elements into another crystal's structure, and relaxing or resizing it with learned potentials"}, "ground_state": {"method": "r²SCAN", "program": "dft", "energy_above_hull_meV_per_atom": 0, "magnetic_order": "antiferromagnetic"}, "notes_on_the_results": {"notes": ["Every transition is moved up by 1.22 eV, which makes the least direct gap 2.11 eV, as in HSE06. The band gap in HSE06 is 2.00 eV, and without phonons nothing is absorbed between the two.", "The transition across r²SCAN's least direct gap, at a point near k = (0.33, 0.38, −0.17), is weak: its Kane energy 2|p|²/m is 0.02 eV, as a mean over polarisations. No transition at that point up to 3.0 eV higher has a mean Kane energy of 1 eV.", "Some polarisation reaches 1 per μm at 2.11 eV, and at 2.23 eV all of them do, a spread of 0.12 eV. The first polarisation lies nearly perpendicular to the ab plane and the last at 3° from a, 81° apart.", "Up to 9 eV, the mean ε₂, smoothed by 0.1 eV, has peaks of 16 at 2.6 eV and 3.6 at 6.0 eV.", "The mean index rises by 0.5194 from 656 to 486 nm, for an Abbe number of 5.2, which doesn't count, since the crystal absorbs at or near those wavelengths.", "Sunlight (AM1.5G) offers 14.5 mA/cm² above the band gap of 2.00 eV, of which a film 500 nm thick on a mirror, with no reflection at its front, absorbs 12.0 by direct transitions. With only the radiative loss of a perfect absorber with that gap, a film's efficiency would be 18.7%. That is as uncertain as the absorption near the edge.", "The shift exceeds the gap that it corrects, so the strength of the absorption near the edge is uncertain. Where that absorption is strong, the index is uncertain too, even at long wavelengths. In a magnet one shift for all transitions is crude, and those within an ion's own shell, which colour many such crystals, are missing. If p, d or f levels of Os form a band edge, spin–orbit coupling mixes them, which can brighten a weak or forbidden transition, though not one that parity forbids, and can shrink the spread between polarisations.", "The remaining notes are on the crystal's structure and ground state.", "Without a U, the gap in r²SCAN of a compound with moments on an open d shell can be several times too narrow."]}, "run_times": {"this_property": ["HSE06 single point with band energies (24 atoms, 24 k-points, bands at 11 k-points, spin-polarised): 2.0 min on 16 vCPUs (Intel Xeon).", "r²SCAN single point with independent-particle optics (24 atoms, 128 k-points, 189 bands, k·p interpolation between the k-points, spin-polarised): 2.2 min on 16 vCPUs (Intel Xeon).", "r²SCAN single point with independent-particle optics (24 atoms, 128 k-points, 1 k-point for the optics, 51 empty bands, spin-polarised): 83 s on 16 vCPUs (Intel Xeon).", "Together these used 91 vCPU-minutes."]}}